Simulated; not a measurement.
{"formula": "La5AuIn4", "space_group": "P4/mmm", "property": "plasma frequency and Fermi velocity", "method": {"name": "r²SCAN", "program": "The DFT code and BoltzTraP2 26.3.1", "known_error": "In our tests on 28 metals, its plasma frequencies missed the measured ones by 13% in the median and were mostly too high, most of all in the magnets Fe and FeSn, at 1.7 and 2.6 times the measured."}, "notes": ["BoltzTraP2 interpolated the bands from 480 irreducible k-points. The sums over the Fermi surface are at 300 K, without spin–orbit coupling. The plasma frequency is Drude's, unscreened. All electrons are taken to have one mean free path λ, which isn't calculated. Correlations that make electrons heavier are left out.", "These are the figures of the magnetic order that is given, and can change much with that order."], "caution": "The crystal's structure or ground state is in some doubt; see the notes after the results.", "structure": {"cell": {"a": 3.749, "c": 21.404}, "sites": [["La", "1a", 0, 0, 0], ["La", "2g", 0, 0, 0.2059], ["La", "2g", 0, 0, 0.4116], ["Au", "1d", 0.5, 0.5, 0.5], ["In", "2h", 0.5, 0.5, 0.1029], ["In", "2h", 0.5, 0.5, 0.309]], "relaxed_in": "r²SCAN", "starting_structure": "a calculated one from the Alexandria database"}, "values": {"plasma_frequency_eV": 3.31, "rms_fermi_velocity_1e5_m_per_s": 4.2, "resistivity_times_mean_free_path_1e-16_ohm_m2": 23.1, "spin_polarisation_of_current_percent": -7}, "ground_state": {"method": "r²SCAN", "program": "dft", "energy_above_hull_meV_per_atom": 34, "magnetic_order": "ferrimagnetic", "kind_of_order_is_decided_in_this_method": false}, "notes_on_the_results": {"notes": ["The resistivity times λ is 22.3 × 10⁻¹⁶ Ω m² in the ab plane and 24.9 along c, with a harmonic mean of 23.1.", "The mean plasma frequency is 2.26 eV for the majority spin and 2.42 eV for the minority spin, which add in squares. In these sums the two spins have 0.41 and 0.31 states per eV and atom, with root-mean-square velocities of 3.81 and 4.68 × 10⁵ m/s. With one relaxation time, the current's spin polarisation is 7%, in favour of the minority spin.", "The remaining notes are on the crystal's structure and ground state.", "The magnetic order is undecided, since the lowest states are too close to rank with confidence. DFT often gives a metal weak moments that the real one lacks, so this one's may not be real."]}, "run_times": {"this_property": ["r²SCAN single point with band energies, 7 runs (10 atoms, 507 k-points, spin-polarised): from 32 s (bands at 45 k-points) to 75 s (bands at 320 k-points) on 16 vCPUs (AMD EPYC), summing to 6.3 min.", "BoltzTraP2, band interpolation and Boltzmann transport, 4 runs (10 atoms): from 7 s (20 bands, 45 irreducible k-points) to 12 s (22 bands, 480 irreducible k-points) on 4 vCPUs (AMD EPYC), summing to 34 s.", "Together these used 1.7 vCPU-hours."]}}